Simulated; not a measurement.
{"formula": "AgInBr4", "space_group": "P-42c", "property": "effective masses", "method": {"name": "r²SCAN+rVV10 without spin–orbit coupling or phonons, as the bare bands' conductivity masses, averaged over each edge's carriers at 300 K", "program": "The DFT code and BoltzTraP2 26.3.1", "known_error": "In our tests against HSE06 with spin–orbit coupling, r²SCAN's mean masses were 8% off for the electrons of 12 semiconductors and 13% off for the holes of nine, which were mostly too light."}, "notes": ["A carrier's mass is the harmonic mean over directions.", "The distance to the next band is the least at one k-point, among the states within 0.1 eV of the edge.", "Spin–orbit coupling on its heavy atoms can change the masses markedly.", "The remaining notes are on the crystal's structure and ground state.", "r²SCAN+rVV10 puts Cu's and Ag's filled d levels too high, so such a compound's gap is typically 1 to 2 eV too narrow, and can close."], "caution": "Some of these results are doubtful; see the notes after them.", "structure": {"cell": {"a": 5.808, "c": 11.74}, "sites": [["Ag", "2e", 0, 0, 0], ["In", "2b", 0.5, 0, 0.25], ["Br", "8n", 0.2717, 0.263, 0.6289]], "relaxed_in": "r²SCAN+rVV10", "starting_structure": "a calculated one, made by putting other elements into a structure from the Materials Project or the Crystallography Open Database and relaxing it with the learned potential PET-OMat"}, "values": {"electron_mass_mₑ": 0.42, "electron_masses_by_direction_mₑ": {"in the ab plane": 0.41, "along c": 0.44}, "electron_density_of_states_mass_mₑ": 0.4, "effective_density_of_conduction_states_at_300_K_per_cm3": 6.4e+18, "conduction_bottom_at": "Γ", "distance_to_the_next_conduction_band_eV": 0.66, "hole_mass_mₑ": 2.6, "hole_masses_by_direction_mₑ": {"in the ab plane": 2.4, "along c": 2.9}, "hole_density_of_states_mass_mₑ": 7.5, "effective_density_of_valence_states_at_300_K_per_cm3": 5.1e+20, "valence_top_at": "Γ", "distance_to_the_next_valence_band_eV": 0.0}, "ground_state": {"method": "r²SCAN+rVV10", "program": "dft", "energy_above_hull_meV_per_atom": 61, "magnetic_order": "none"}, "notes_on_the_results": {"notes": ["A check of the slopes at some points suggests that the interpolation makes the holes about 9% too heavy."]}, "run_times": {"this_property": ["r²SCAN+rVV10 single point with band energies (12 atoms, 32 k-points, bands at 24 k-points): 22 s on 4 vCPUs (Intel Xeon).", "r²SCAN+rVV10 single point with band energies, 5 runs (12 atoms, 32 k-points): from 19 s (bands at 119 k-points) to 49 s (bands at 320 k-points) on 16 vCPUs, summing to 2.2 min.", "BoltzTraP2, band interpolation and Boltzmann transport (12 atoms, 8 bands, 617 irreducible k-points): 10 s on 4 vCPUs (AMD EPYC).", "Together these used 38 vCPU-minutes."]}}